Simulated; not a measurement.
{"formula": "Cs4MnSb2Br12", "space_group": "R-3m", "property": "Mössbauer parameters", "of": {"nucleus": "121Sb"}, "method": {"name": "r²SCAN+rVV10", "program": "dft", "known_error": "In our tests its isomer shifts missed 16 measured ones by 0.5 mm/s on average, and its quadrupole couplings missed 83 measured ones of various elements, three of them Sb's, by 10% in the median."}, "notes": ["The parameters are for atoms at rest. Velocities are for the γ ray of 37.13 keV. They are calculated without the U, on the structure and in the magnetic order that r²SCAN+U+rVV10 gave. The coupling is eQVzz, for the ground level's tabulated quadrupole moment Q of −543 mb (Stone, IAEA, INDC(NDS)-0833, 2021).", "The hyperfine field rests on the calculated magnetic order, leaves out its orbital and dipolar parts, and isn't given as a value. At Sb in Pd₂MnSb it was 15% too large (Phys. Rev. C 13, OSTI 7362589).", "The isomer shift is against InSb, from the density at the nucleus by a straight line that is fitted to the measured shifts of 16 sites. In our tests that line put InSb itself at +0.47 mm/s, and not at zero. How well it ranks similar crystals hasn't been tested.", "Spin–orbit coupling is left out, which can move the gradients at and beside Sb. In our tests it moved some heavy elements' by next to nothing, and Bi's in Bi₂Se₃ by over half.", "The gradients are those of the magnetic state, whose order, uneven filling of the orbitals or slight distortion can give a site a gradient or an asymmetry that the structure's symmetry forbids.", "The remaining notes are on the crystal's structure and ground state.", "In our tests on five chlorides and bromides, the gap in r²SCAN with a U was up to 1.5 eV too narrow.", "r²SCAN+U+rVV10 can choose the wrong magnetic order, or give one to a crystal that really has none."], "values": {"sites": {"Sb": {"isomer_shift_mm_per_s": -8.7, "quadrupole_coupling_mm_per_s": 2.49, "Vzz_1e21_V_per_m2": -5.68, "asymmetry": 0.02, "Vzz_axis": "along c", "contact_hyperfine_field_T": null}}}, "structure": {"cell": {"a": 7.791, "c": 38.227}, "sites": [["Cs", "6c", 0, 0, 0.1233], ["Cs", "6c", 0, 0, 0.3738], ["Mn", "3a", 0, 0, 0], ["Sb", "6c", 0, 0, 0.2449], ["Br", "18h", 0.1606, 0.8394, 0.9597], ["Br", "18h", 0.1648, 0.8352, 0.2071]], "relaxed_in": "r²SCAN+U+rVV10 (U = 1.7 eV on Mn)", "starting_structure": "a guess, made by putting other elements into another crystal's structure, and relaxing or resizing it with learned potentials"}, "ground_state": {"method": "r²SCAN+U+rVV10", "program": "dft", "energy_above_hull_meV_per_atom": 5, "magnetic_order": "antiferromagnetic"}, "notes_on_the_results": {"notes": ["At Sb the calculation gives a contact hyperfine field of size 5.0 T.", "By Löwdin's projections, Sb's valence shell holds 1.93 s and 2.15 p electrons, of which the p orbital along the axis of Vzz holds 0.75 electrons, and the two across it 0.70 each on average. These counts move charge from anions to cations, so they compare only between sites with like neighbours, and to about 0.03 electron. In our tests an imbalance of under 0.2 electron followed the gradient poorly. In a few test crystals an s electron was worth about −19 mm/s of shift, and a p electron +1.", "The remaining notes are on the crystal's structure and ground state.", "The spins lie 7.8 Å or more apart and hardly couple, so they would be paramagnetic at all but the lowest temperatures."]}, "run_times": {"this_property": ["r²SCAN+rVV10 single point, 2 runs (38 atoms, spin-polarised): 24 s (9 k-points) and 26 s (36 k-points) on 16 vCPUs.", "r²SCAN+rVV10 single point with electric field gradients (38 atoms, 36 k-points, spin-polarised): 51 s on 16 vCPUs (AMD EPYC).", "r²SCAN+rVV10 single point (38 atoms, 36 k-points, spin-polarised): 50 s on 16 vCPUs (AMD EPYC).", "Together these used 40 vCPU-minutes."]}}